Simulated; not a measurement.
{"material": "amorphous Si₅₁Al₄₉ oxide", "family": "silicate glasses and oxynitrides", "design": {"base": "Si", "second": "Al", "second_percent": 49, "third": null, "third_percent": 0, "fourth": null, "fourth_percent": 0, "nitrogen": 0}, "nominal_atomic_percent": {"Al": 17.79, "O": 63.7, "Si": 18.51}, "method": "One cell of this glass, which learned potentials quenched from the melt and DFT then relaxed. One cell's values scatter about the glass's. Springs kept the hot anions from pairing. So fast a quench leaves more disorder than a real glass has, and the composition may really crystallise or unmix. VASP then calculated the cells in r²SCAN+rVV10 at one k-point, without spin. A cell counts as relaxed if no force is over 0.15 eV/Å. A learned potential proposes how the ions follow a strain or a field, and directions in which it slides are pinned. That can leave one cell's modulus a fifth too high. The moduli are Voigt's averages, an upper bound. Neighbours are counted within 1.32 times the cation's usual distance to its three nearest anions, and their means are over the cations. The mean bond length averages each kind of bond's median. The formation energy is from the elements' crystals and molecules, whose runs had their own cutoff and k-meshes, with no correction. The electrons' responses are plain r²SCAN's. The spectrum is of independent electrons on a finer mesh, with the empty bands raised by HSE06's shift. Tauc's line is fitted where α is 30,000 to 200,000 per cm, and no gap is given where it ends well below the cells' lowest transitions. The index is at 633 nm, from ε∞ in a finite field, with that spectrum's dispersion.", "check_against_measurements": {"summary": "Against measurements on dense films and bulk glasses of oxides and oxynitrides, this method's mean error, and its root-mean-square error in a change, were: density 1% low and 5% (45 cases); Young's modulus 18% low and 21% (29 cases); index 1% high and 3% (34 cases); dielectric constant κ 3% low and 37% (76 cases); Tauc gap 13% low and 23% (31 cases, and 1 with no value). Over amorphous materials of all sorts, they were 1% high and 2% for 50 bond lengths, and 1% high and 13% for 53 coordination numbers. No formation energy or thermal conductivity was compared.", "properties": {"density": {"bar": "met", "least_change_taken_as_resolved": "12%"}, "Young's modulus": {"bar": "missed, with an error in a change of 21% (23% among films), against a bar of 11% and 64% for predicting no change", "least_change_taken_as_resolved": "26%"}, "refractive index": {"bar": "missed, with an error in a change of 4.1% among films, against a bar of 3.5% and 19% for predicting no change", "least_change_taken_as_resolved": "7%"}, "dielectric constant κ": {"bar": "missed, with an error in a change of 37% (45% among films), against a bar of 15% and 90% for predicting no change", "least_change_taken_as_resolved": "57%"}, "Tauc gap": {"bar": "missed, with an error in a change of 23%, against a bar of 9% and 39% for predicting no change", "least_change_taken_as_resolved": "26%"}, "mean bond length": {"bar": "missed, with an error in a change of 2.7% among films, against a bar of 2% and 22% for predicting no change", "least_change_taken_as_resolved": "4%"}, "mean coordination number": {"bar": "missed, with an error in a change of 13% (15% among films), against a bar of 10% and 69% for predicting no change", "least_change_taken_as_resolved": "17%"}}}, "atoms_in_the_cell": {"Al": 18, "O": 65, "Si": 19}, "density_g_per_cm3": 2.695, "youngs_modulus_gpa": 85.954, "mean_coordination": 4.216, "mean_bond_length_angstrom": 1.716, "formation_energy_ev_per_atom": -3.044, "bulk_modulus_gpa": 53.543, "shear_modulus_gpa": 34.871, "failures": [], "structure_from_the_learned_potential": {"cubic_cell_side_angstrom": 10.895, "positions_angstrom": {"Al": [[7.056, 4.809, 10.82], [7.237, 3.06, 3.81], [1.773, 8.78, 0.933], [5.528, 5.832, 8.768], [0.466, 9.255, 3.348], [10.127, 3.976, 3.437], [4.472, 4.822, 3.949], [2.17, 2.156, 8.114], [8.148, 10.607, 10.418], [5.233, 2.952, 9.115], [8.658, 0.502, 2.702], [2.452, 6.307, 7.232], [3.036, 4.698, 9.754], [8.041, 0.263, 5.276], [4.514, 8.215, 7.79], [4.709, 0.226, 0.304], [1.506, 6.31, 2.98], [2.592, 8.557, 5.035]], "O": [[0.004, 9.301, 7.495], [10.428, 0.036, 2.852], [5.856, 4.275, 7.783], [9.735, 6.997, 10.239], [3.668, 5.786, 8.427], [1.125, 1.137, 9.053], [7.545, 8.24, 5.596], [0.608, 1.177, 0.708], [2.541, 9.344, 8.421], [0.593, 8.873, 10.187], [8.002, 9.964, 3.734], [10.426, 2.974, 9.935], [7.719, 3.215, 10.852], [5.626, 1.745, 10.847], [6.787, 0.019, 6.354], [2.989, 0.877, 7.28], [2.074, 2.749, 5.548], [4.852, 9.987, 7.832], [1.224, 7.14, 8.173], [4.928, 7.646, 9.487], [5.435, 4.536, 10.106], [3.833, 9.181, 4.008], [5.702, 1.608, 8.14], [10.536, 3.709, 5.122], [8.622, 7.285, 7.715], [6.452, 3.234, 5.322], [3.184, 0.71, 4.256], [3.815, 3.26, 3.643], [1.324, 4.869, 9.602], [5.745, 9.656, 0.202], [1.19, 9.813, 5.173], [0.002, 8.457, 1.613], [9.904, 2.46, 2.456], [3.314, 5.856, 3.053], [9.767, 5.053, 8.497], [3.666, 0.423, 9.837], [2.097, 7.076, 1.406], [4.671, 5.158, 5.641], [6.511, 2.725, 2.285], [9.589, 0.492, 9.895], [3.334, 4.975, 0.541], [7.337, 5.579, 6.062], [0.281, 5.183, 2.852], [5.922, 7.177, 7.397], [7.815, 0.741, 1.111], [7.407, 5.896, 9.44], [1.417, 7.727, 3.971], [8.154, 7.179, 3.301], [7.592, 5.754, 1.24], [9.986, 8.681, 4.67], [9.636, 0.045, 5.913], [1.476, 2.107, 3.046], [1.646, 5.32, 6.057], [1.931, 9.906, 2.407], [8.074, 1.509, 4.054], [0.785, 3.358, 7.59], [3.278, 9.021, 0.143], [4.249, 0.195, 1.959], [3.412, 3.126, 8.987], [8.384, 4.463, 3.462], [7.205, 10.483, 8.983], [6.017, 5.354, 3.309], [8.759, 9.19, 0.306], [3.296, 7.754, 6.478], [4.818, 7.174, 1.143]], "Si": [[7.382, 7.061, 6.679], [8.92, 6.333, 8.998], [6.265, 0.163, 7.844], [10.852, 1.406, 10.104], [1.062, 8.656, 8.558], [10.654, 9.735, 5.959], [8.378, 8.448, 4.238], [0.967, 3.868, 5.968], [3.531, 6.239, 1.444], [7.489, 5.739, 2.818], [0.265, 1.458, 2.244], [3.414, 10.74, 8.399], [0.091, 4.121, 8.979], [2.709, 2.237, 4.122], [10.077, 8.352, 0.17], [3.397, 10.461, 3.128], [6.053, 4.512, 6.186], [4.764, 8.399, 0.042], [6.918, 2.168, 0.86]]}}, "structure_relaxed_by_dft": {"cubic_cell_side_angstrom": 10.826, "positions_angstrom": {"Al": [[7.009, 4.792, 10.751], [7.14, 3.069, 3.786], [1.776, 8.744, 0.924], [5.482, 5.816, 8.736], [0.461, 9.201, 3.328], [10.039, 3.918, 3.368], [4.428, 4.826, 3.951], [2.149, 2.127, 7.985], [8.06, 10.493, 10.396], [5.191, 2.928, 9.059], [8.657, 0.606, 2.676], [2.418, 6.248, 7.16], [2.991, 4.654, 9.698], [8.009, 0.31, 5.234], [4.425, 8.148, 7.778], [4.686, 0.225, 0.294], [1.459, 6.264, 2.925], [2.581, 8.484, 4.984]], "O": [[0.019, 9.274, 7.473], [10.395, 0.02, 2.818], [5.814, 4.252, 7.761], [9.702, 6.943, 10.158], [3.614, 5.763, 8.383], [1.105, 1.093, 8.925], [7.449, 8.215, 5.542], [0.708, 1.172, 0.675], [2.58, 9.221, 8.386], [0.607, 8.82, 10.141], [7.982, 9.96, 3.697], [10.325, 2.899, 9.857], [7.695, 3.212, 10.776], [5.583, 1.754, 10.746], [6.747, 0.014, 6.286], [2.972, 0.824, 7.191], [2.057, 2.707, 5.559], [4.847, 9.904, 7.801], [1.186, 7.067, 8.111], [4.904, 7.572, 9.464], [5.388, 4.51, 10.063], [3.841, 9.084, 3.963], [5.67, 1.595, 8.079], [10.442, 3.644, 5.051], [8.57, 7.27, 7.648], [6.357, 3.219, 5.294], [3.205, 0.691, 4.258], [3.806, 3.249, 3.653], [1.278, 4.818, 9.589], [5.767, 9.609, 0.205], [1.208, 9.761, 5.138], [0.008, 8.394, 1.627], [9.836, 2.38, 2.391], [3.258, 5.817, 3.044], [9.672, 5.002, 8.426], [3.632, 0.429, 9.773], [2.085, 7.032, 1.365], [4.6, 5.155, 5.645], [6.433, 2.748, 2.252], [9.561, 0.386, 9.928], [3.315, 4.917, 0.55], [7.284, 5.551, 6.024], [0.259, 5.112, 2.759], [5.857, 7.139, 7.362], [7.746, 0.747, 1.109], [7.347, 5.884, 9.377], [1.39, 7.669, 3.931], [8.135, 7.159, 3.278], [7.528, 5.755, 1.226], [9.922, 8.653, 4.676], [9.607, 0.106, 5.875], [1.48, 2.102, 3.055], [1.598, 5.288, 5.976], [1.938, 9.86, 2.395], [8.039, 1.57, 4.036], [0.753, 3.344, 7.537], [3.305, 8.997, 0.182], [4.266, 0.216, 1.957], [3.369, 3.102, 8.891], [8.317, 4.436, 3.421], [7.203, 10.407, 8.906], [5.97, 5.366, 3.32], [8.657, 9.068, 0.35], [3.256, 7.69, 6.424], [4.813, 7.126, 1.185]], "Si": [[7.311, 7.041, 6.632], [8.861, 6.305, 8.923], [6.24, 0.151, 7.783], [10.803, 1.346, 10.025], [1.063, 8.585, 8.514], [10.607, 9.711, 5.936], [8.319, 8.44, 4.212], [0.924, 3.832, 5.92], [3.515, 6.19, 1.441], [7.442, 5.735, 2.805], [0.322, 1.419, 2.205], [3.41, 10.657, 8.339], [0.058, 4.072, 8.934], [2.717, 2.211, 4.13], [10.011, 8.286, 0.191], [3.413, 10.387, 3.111], [5.99, 4.497, 6.17], [4.777, 8.344, 0.077], [6.868, 2.172, 0.841]]}}, "run_times": ["melt and quench on the learned potential PET-MAD-S 1.6 (with VASP's single points, to correct its pressure), 3 runs (102 atoms): 4,038 to 9,279 s each on 4 vCPUs (AMD EPYC, Intel Xeon).", "r²SCAN+rVV10 relaxation in VASP, 6 runs (99 to 102 atoms): 262 to 566 s each on 16 vCPUs (AMD EPYC).", "r²SCAN response to a field in VASP, 4 runs (99 to 102 atoms): 752 to 1,686 s each on 16 vCPUs (AMD EPYC, Intel Xeon).", "r²SCAN+rVV10 force constants in VASP, 4 runs (99 to 102 atoms): 439 to 627 s each on 16 vCPUs (AMD EPYC, Intel Xeon).", "r²SCAN+rVV10 elastic constants in VASP, with no result: 1,181 s on 16 vCPUs (AMD EPYC).", "HSE06 levels in VASP, 4 runs (99 to 102 atoms): 114 to 132 s each on 16 vCPUs (AMD EPYC, Intel Xeon).", "r²SCAN optical spectrum in VASP, 4 runs (99 to 102 atoms): 387 to 693 s each on 16 vCPUs (AMD EPYC, Intel Xeon).", "melt and quench on the learned potential PET-MAD-S 1.6, 3 runs (99 to 102 atoms): 3,425 to 7,322 s each on 4 vCPUs (AMD EPYC, Intel Xeon).", "r²SCAN+rVV10 elastic constants in VASP, 5 runs (99 to 102 atoms): 622 to 1,305 s each on 16 vCPUs (AMD EPYC, Intel Xeon).", "r²SCAN response to a field in VASP (again, by damped steps, as the Born charges had missed their sum rule) (102 atoms): 2,547 s on 16 vCPUs (AMD EPYC)."]}